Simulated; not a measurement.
{"series": "Al in place of Ga at the dislocations of GaP", "what_changes": "the dislocation", "about": "These values are gathered from the members' own records, and the series may have further members that aren't given here. A pair of members is compared in the methods that have both. The methods disagree on it if two put it in opposite orders, each by more than any stated margin, and it's otherwise too close to tell if one is within that margin. Signs are counted likewise. A percentage is null where the mean size is within the margin. Agreement between methods doesn't show that they're right.", "quantities": [{"quantity": "the binding energy at the best place found, with the Fermi level at mid-gap unless a note says otherwise, in eV (positive for attraction)", "methods_and_checks": ["Plane-wave PAW DFT, on periodic arrays of dislocations 1 to 4 nm apart. r²SCAN relaxed the structures, and the other methods are single points. This kind of calculation missed its small check against measurements. In Si, r²SCAN binds neutral O 44% and neutral B 90% more strongly than measured, and neutral Au 53% more weakly, though measurements average over sites. A weaker check of sites, mostly against images of nitride alloys, passed with 9 of 10: in eight cases in GaN, AlN and diamond (four from one experiment) r²SCAN puts the solute on the observed side of the core, as its size alone would, and in GaN it picks the dislocation that gathers more Al, but not the one that gathers more Mg. Binding energies in other hosts, and the charge levels, are unchecked."], "members": [{"member": "90° Shockley partial (Ga core; double period)", "r²SCAN": 0.05, "HSE06": 0.04, "dielectric-dependent r²SCAN hybrid": 0.05}, {"member": "90° Shockley partial (P core; double period)", "note": "In r²SCAN the clean cell would itself take up charge at that Fermi level, so the neutral line isn't the true reference there.", "r²SCAN": 0.03, "HSE06": 0.02, "dielectric-dependent r²SCAN hybrid": 0.04}, {"member": "30° Shockley partial (Ga core)", "r²SCAN": 0.04, "HSE06": 0.04, "dielectric-dependent r²SCAN hybrid": 0.04}, {"member": "30° Shockley partial (P core)", "r²SCAN": 0.03, "HSE06": 0.02, "dielectric-dependent r²SCAN hybrid": 0.04}, {"member": "perfect 60° dislocation (Ga core)", "r²SCAN": 0.04, "HSE06": 0.03, "dielectric-dependent r²SCAN hybrid": 0.04}, {"member": "perfect 60° dislocation (P core)", "r²SCAN": 0.06, "HSE06": 0.04, "dielectric-dependent r²SCAN hybrid": 0.06}, {"member": "Lomer edge dislocation (Ga core)", "note": "Its record lists other doubts.", "r²SCAN": 0.04, "HSE06": 0.04, "dielectric-dependent r²SCAN hybrid": 0.04}, {"member": "Lomer edge dislocation (P core)", "note": "Its record lists doubts.", "r²SCAN": 0.04, "HSE06": 0.02, "dielectric-dependent r²SCAN hybrid": 0.04}, {"member": "perfect screw dislocation (glide set)", "r²SCAN": 0.04, "HSE06": 0.04, "dielectric-dependent r²SCAN hybrid": 0.04}], "agreement": {"margin": 0.03, "all methods": {"on_each_member's_sign": {"agree": 5, "disagree": 0, "too_close_to_tell": 4}, "on_each_pair's_order": {"agree": 0, "disagree": 0, "too_close_to_tell": 36}}, "HSE06 against r²SCAN": {"on_each_member's_sign": {"agree": 5, "disagree": 0, "too_close_to_tell": 4}, "on_each_pair's_order": {"agree": 0, "disagree": 0, "too_close_to_tell": 36}, "mean_difference": -0.00889, "mean_absolute_difference_as_percent_of_the_mean_size": 21.6, "mean_absolute_difference_in_changes_between_members_as_percent_of_their_mean_size": null}, "dielectric-dependent r²SCAN hybrid against r²SCAN": {"on_each_member's_sign": {"agree": 7, "disagree": 0, "too_close_to_tell": 2}, "on_each_pair's_order": {"agree": 0, "disagree": 0, "too_close_to_tell": 36}, "mean_difference": 0.00222, "mean_absolute_difference_as_percent_of_the_mean_size": 5.4, "mean_absolute_difference_in_changes_between_members_as_percent_of_their_mean_size": null}}}]}